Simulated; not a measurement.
{"formula": "KNO3", "space_group": "Pnma", "property": "relaxed structure and ground state", "method": {"name": "revPBE", "program": "dft", "in_general": "The crystal is relaxed with density functional theory in a plane-wave PAW code, using revPBE, a GGA functional, with spin. DFT starts from a learned potential's guess (PET-MAD or PET-OMat) where that lies near the starting structure, and from the starting structure too where the guess goes far. A few collinear magnetic orders are tried wherever a moment survives, and the relaxation keeps the starting symmetry unless such an order lowers it. All this is at 0 K, for perfectly ordered crystals, without zero-point energy, spin–orbit coupling, a Hubbard U or long-range dispersion forces."}, "values": {"volume_Å3_per_atom": 18.89, "density_g_per_cm3": 1.78, "formation_energy_eV_per_atom": -0.894, "band_gap_eV": 3.11, "least_direct_gap_eV": 3.11, "magnetic_order": "none"}, "structure": {"cell": {"a": 7.073, "b": 5.635, "c": 9.482}, "sites": [["K", "4c", 0.2465, 0.25, 0.0834], ["N", "4c", 0.0858, 0.25, 0.7452], ["O", "4c", 0.0883, 0.25, 0.6113], ["O", "8d", 0.0864, 0.0548, 0.8123]], "relaxed_in": "revPBE", "starting_structure": "a measured one from the Crystallography Open Database", "before_relaxation": {"space_group": "Pnma", "cell": {"a": 6.431, "b": 5.414, "c": 9.166}, "sites": [["K", "4c", 0.2432, 0.25, 0.0834], ["N", "4c", 0.0848, 0.25, 0.7452], ["O", "4c", 0.0893, 0.25, 0.6098], ["O", "8d", 0.0849, 0.0508, 0.8134]]}}, "measured": ["Measured at 298 K: a = 6.431 Å, b = 5.414 Å and c = 9.166 Å (Nimmo and Lucas, Journal of Physics C Solid State Physics, 1973; COD 9012754). The relaxed volume is 18.4% larger. In the measured cell, the relaxed fractional coordinates put every atom within 0.03 Å of its measured place."], "notes_on_the_results": {"notes": ["Relaxed KNO₃: space group Pnma, 20 atoms in the primitive cell, 18.89 Å³ per atom, 1.78 g/cm³", "Neighbours: K has 9 O at 3.01 to 3.08 Å. N has 3 O at 1.27 Å. O1 has 1 N at 1.27 Å and 3 K (1 at 3.04 and 2 at 3.06 Å). O2 has 1 N at 1.27 Å and 3 K (1 at 3.01, 1 at 3.02 and 1 at 3.08 Å). The shortest K–N distance is 3.40 Å.", "Formation energy: −0.894 eV per atom, from bcc K (space group Im-3m), N₂ molecules and O₂ molecules.", "Magnetism: no moments survive from a start with parallel spins.", "Band gap (revPBE): 3.11 eV, direct, at Γ. The valence bands are as high at the zone-boundary point k = (0.5, 0, 0), to within 0.01 eV. Here k is in the reciprocal axes of the conventional cell."]}, "run_times": {"this_calculation": ["revPBE single point, 2 runs (20 atoms): 8 s (36 k-points, spin-polarised) and 8 s (96 k-points) on 4 vCPUs (AMD EPYC).", "revPBE relaxation, 2 runs (20 atoms): 5 s (24 k-points, 2 steps) and 12 s (36 k-points, 9 steps) on 4 vCPUs (AMD EPYC).", "revPBE single point with band energies (20 atoms, 24 k-points, bands at 54 k-points): 6 s on 16 vCPUs (AMD EPYC).", "revPBE single point with band energies (20 atoms, 24 k-points, bands at 8 k-points): 5 s on 4 vCPUs (AMD EPYC).", "Together these used 4.1 vCPU-minutes."]}}